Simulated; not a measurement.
{"series": "A free film of a compound in the phase monoclinic (P2₁/c) with (010) faces, 6 layers of cations thick, at its crystal's own lattice, with 3 × (H2O taken up) on each face of the cell", "what_changes": "the compound", "about": "These values are gathered from the members' own records, and the series may have further members that aren't given here. A pair of members is compared in the methods that have both. The methods disagree on it if two put it in opposite orders, each by more than any stated margin, and it's otherwise too close to tell if one is within that margin. Signs are counted likewise. A percentage is null where the mean size is within the margin. Agreement between methods doesn't show that they're right.", "quantities": [{"quantity": "the mean surface energy of its two faces, against free H2O at 0 K, in J/m²", "methods_and_checks": ["Single points, in VASP unless another code is named, on r²SCAN+rVV10 structures that the learned potential PET-MAD searched, at 0 K with static nuclei. One-shot HSE06 is HSE06's energy and levels on r²SCAN+rVV10's orbitals, without self-consistency. r²SCAN+rVV10's adsorption energies of water, with no vibrations, against 10 heats measured on oxides' powders: 39% off on average (our mark is 25%), and 10 are too large in size; the changes between them are 59% off (mark 50%), and 26 of 33 go the right way. This missed our marks. r²SCAN+rVV10's adsorption energies of water and ammonia, with no vibrations, against 6 from thermal desorption off single faces of TiO2 and MgO: 24% off on average (our mark is 25%), and 5 are too large in size; the changes between them are 40% off (mark 50%), and 6 of 6 go the right way. This met our marks. r²SCAN+rVV10's surface energies with water, against 7 measured on powders: 62% off on average (our mark is 25%), and 0 are too large in size; the changes between them are 92% off (mark 50%), and 13 of 17 go the right way. This missed our marks. A search with twice the effort, from another seed, found a lower form, by over 0.02 J/m², in 3 of 34 films with an ending or moved ions that keep their phase. The largest gain was 0.09 J/m², or 8% of their mean surface energy. The records give the forms so found, but a film with no such start may have missed as much."], "members": [{"member": "HfO2", "note": "Some of its molecules are on no cation, and its levels depend on how those are turned, so they aren't compared.", "r²SCAN+rVV10": -0.618, "r²SCAN": -0.596, "PBEsol": -0.644, "LDA": -1.125, "one-shot HSE06": -0.41, "HSE06": -0.418}, {"member": "ZrO2", "note": "Some of its molecules are on no cation, and its levels depend on how those are turned, so they aren't compared.", "r²SCAN+rVV10": -0.58, "r²SCAN": -0.554, "PBEsol": -0.599, "LDA": -1.063, "one-shot HSE06": -0.379, "HSE06": -0.386}, {"member": "Hf0.5Zr0.5O2", "note": "Some of its molecules are on no cation, and its levels depend on how those are turned, so they aren't compared.", "r²SCAN+rVV10": -0.598, "r²SCAN": -0.575, "PBEsol": -0.621, "LDA": -1.095, "one-shot HSE06": -0.394, "HSE06": -0.402}], "agreement": {"margin": 0.02, "all methods": {"on_each_member's_sign": {"agree": 3, "disagree": 0}, "on_each_pair's_order": {"agree": 1, "disagree": 0, "too_close_to_tell": 2}}, "r²SCAN against r²SCAN+rVV10": {"on_each_member's_sign": {"agree": 3, "disagree": 0}, "on_each_pair's_order": {"agree": 1, "disagree": 0, "too_close_to_tell": 2}, "mean_difference": 0.0237, "mean_absolute_difference_as_percent_of_the_mean_size": 4.0, "mean_absolute_difference_in_changes_between_members_as_percent_of_their_mean_size": 10.5}, "PBEsol against r²SCAN+rVV10": {"on_each_member's_sign": {"agree": 3, "disagree": 0}, "on_each_pair's_order": {"agree": 1, "disagree": 0, "too_close_to_tell": 2}, "mean_difference": -0.0227, "mean_absolute_difference_as_percent_of_the_mean_size": 3.8, "mean_absolute_difference_in_changes_between_members_as_percent_of_their_mean_size": 18.4}, "LDA against r²SCAN+rVV10": {"on_each_member's_sign": {"agree": 3, "disagree": 0}, "on_each_pair's_order": {"agree": 1, "disagree": 0, "too_close_to_tell": 2}, "mean_difference": -0.496, "mean_absolute_difference_as_percent_of_the_mean_size": 82.8, "mean_absolute_difference_in_changes_between_members_as_percent_of_their_mean_size": 63.2}, "one-shot HSE06 against r²SCAN+rVV10": {"on_each_member's_sign": {"agree": 3, "disagree": 0}, "on_each_pair's_order": {"agree": 1, "disagree": 0, "too_close_to_tell": 2}, "mean_difference": 0.204, "mean_absolute_difference_as_percent_of_the_mean_size": 34.1, "mean_absolute_difference_in_changes_between_members_as_percent_of_their_mean_size": 18.4}, "HSE06 against r²SCAN+rVV10": {"on_each_member's_sign": {"agree": 3, "disagree": 0}, "on_each_pair's_order": {"agree": 1, "disagree": 0, "too_close_to_tell": 2}, "mean_difference": 0.197, "mean_absolute_difference_as_percent_of_the_mean_size": 32.9, "mean_absolute_difference_in_changes_between_members_as_percent_of_their_mean_size": 15.8}}}, {"quantity": "the film's energy over the compound's usual crystal, against free H2O at 0 K, in meV per cation", "methods_and_checks": ["Single points, in VASP unless another code is named, on r²SCAN+rVV10 structures that the learned potential PET-MAD searched, at 0 K with static nuclei. One-shot HSE06 is HSE06's energy and levels on r²SCAN+rVV10's orbitals, without self-consistency. r²SCAN+rVV10's adsorption energies of water, with no vibrations, against 10 heats measured on oxides' powders: 39% off on average (our mark is 25%), and 10 are too large in size; the changes between them are 59% off (mark 50%), and 26 of 33 go the right way. This missed our marks. r²SCAN+rVV10's adsorption energies of water and ammonia, with no vibrations, against 6 from thermal desorption off single faces of TiO2 and MgO: 24% off on average (our mark is 25%), and 5 are too large in size; the changes between them are 40% off (mark 50%), and 6 of 6 go the right way. This met our marks. r²SCAN+rVV10's surface energies with water, against 7 measured on powders: 62% off on average (our mark is 25%), and 0 are too large in size; the changes between them are 92% off (mark 50%), and 13 of 17 go the right way. This missed our marks. A search with twice the effort, from another seed, found a lower form, by over 0.02 J/m², in 3 of 34 films with an ending or moved ions that keep their phase. The largest gain was 0.09 J/m², or 8% of their mean surface energy. The records give the forms so found, but a film with no such start may have missed as much."], "members": [{"member": "HfO2", "note": "Some of its molecules are on no cation, and its levels depend on how those are turned, so they aren't compared.", "r²SCAN+rVV10": -169.3, "r²SCAN": -163.5, "PBEsol": -176.6, "LDA": -308.3, "one-shot HSE06": -112.3, "HSE06": -114.6}, {"member": "ZrO2", "note": "Some of its molecules are on no cation, and its levels depend on how those are turned, so they aren't compared.", "r²SCAN+rVV10": -161.7, "r²SCAN": -154.6, "PBEsol": -166.9, "LDA": -296.4, "one-shot HSE06": -105.5, "HSE06": -107.7}, {"member": "Hf0.5Zr0.5O2", "note": "Some of its molecules are on no cation, and its levels depend on how those are turned, so they aren't compared.", "r²SCAN+rVV10": -165.3, "r²SCAN": -158.8, "PBEsol": -171.7, "LDA": -302.6, "one-shot HSE06": -108.8, "HSE06": -111.0}], "agreement": {"margin": 3.0, "all methods": {"on_each_member's_sign": {"agree": 3, "disagree": 0}, "on_each_pair's_order": {"agree": 3, "disagree": 0}}, "r²SCAN against r²SCAN+rVV10": {"on_each_member's_sign": {"agree": 3, "disagree": 0}, "on_each_pair's_order": {"agree": 3, "disagree": 0}, "mean_difference": 6.47, "mean_absolute_difference_as_percent_of_the_mean_size": 3.9, "mean_absolute_difference_in_changes_between_members_as_percent_of_their_mean_size": 17.1}, "PBEsol against r²SCAN+rVV10": {"on_each_member's_sign": {"agree": 3, "disagree": 0}, "on_each_pair's_order": {"agree": 3, "disagree": 0}, "mean_difference": -6.3, "mean_absolute_difference_as_percent_of_the_mean_size": 3.8, "mean_absolute_difference_in_changes_between_members_as_percent_of_their_mean_size": 27.6}, "LDA against r²SCAN+rVV10": {"on_each_member's_sign": {"agree": 3, "disagree": 0}, "on_each_pair's_order": {"agree": 3, "disagree": 0}, "mean_difference": -137.0, "mean_absolute_difference_as_percent_of_the_mean_size": 82.8, "mean_absolute_difference_in_changes_between_members_as_percent_of_their_mean_size": 56.6}, "one-shot HSE06 against r²SCAN+rVV10": {"on_each_member's_sign": {"agree": 3, "disagree": 0}, "on_each_pair's_order": {"agree": 3, "disagree": 0}, "mean_difference": 56.6, "mean_absolute_difference_as_percent_of_the_mean_size": 34.2, "mean_absolute_difference_in_changes_between_members_as_percent_of_their_mean_size": 10.5}, "HSE06 against r²SCAN+rVV10": {"on_each_member's_sign": {"agree": 3, "disagree": 0}, "on_each_pair's_order": {"agree": 3, "disagree": 0}, "mean_difference": 54.3, "mean_absolute_difference_as_percent_of_the_mean_size": 32.8, "mean_absolute_difference_in_changes_between_members_as_percent_of_their_mean_size": 9.2}}}, {"quantity": "the energy of the change from the bare film, against free H2O at 0 K, in eV for each (H2O taken up)", "methods_and_checks": ["Single points, in VASP unless another code is named, on r²SCAN+rVV10 structures that the learned potential PET-MAD searched, at 0 K with static nuclei. One-shot HSE06 is HSE06's energy and levels on r²SCAN+rVV10's orbitals, without self-consistency. r²SCAN+rVV10's adsorption energies of water, with no vibrations, against 10 heats measured on oxides' powders: 39% off on average (our mark is 25%), and 10 are too large in size; the changes between them are 59% off (mark 50%), and 26 of 33 go the right way. This missed our marks. r²SCAN+rVV10's adsorption energies of water and ammonia, with no vibrations, against 6 from thermal desorption off single faces of TiO2 and MgO: 24% off on average (our mark is 25%), and 5 are too large in size; the changes between them are 40% off (mark 50%), and 6 of 6 go the right way. This met our marks. r²SCAN+rVV10's surface energies with water, against 7 measured on powders: 62% off on average (our mark is 25%), and 0 are too large in size; the changes between them are 92% off (mark 50%), and 13 of 17 go the right way. This missed our marks. A search with twice the effort, from another seed, found a lower form, by over 0.02 J/m², in 3 of 34 films with an ending or moved ions that keep their phase. The largest gain was 0.09 J/m², or 8% of their mean surface energy. The records give the forms so found, but a film with no such start may have missed as much."], "members": [{"member": "HfO2", "note": "Some of its molecules are on no cation, and its levels depend on how those are turned, so they aren't compared.", "r²SCAN+rVV10": -1.323, "r²SCAN": -1.184, "PBEsol": -1.163, "LDA": -1.566, "one-shot HSE06": -1.01, "HSE06": -1.014}, {"member": "ZrO2", "note": "Some of its molecules are on no cation, and its levels depend on how those are turned, so they aren't compared.", "r²SCAN+rVV10": -1.217, "r²SCAN": -1.083, "PBEsol": -1.076, "LDA": -1.474, "one-shot HSE06": -0.933, "HSE06": -0.938}, {"member": "Hf0.5Zr0.5O2", "note": "Some of its molecules are on no cation, and its levels depend on how those are turned, so they aren't compared.", "r²SCAN+rVV10": -1.263, "r²SCAN": -1.127, "PBEsol": -1.115, "LDA": -1.516, "one-shot HSE06": -0.967, "HSE06": -0.971}], "agreement": {"margin": 0.03, "all methods": {"on_each_member's_sign": {"agree": 3, "disagree": 0}, "on_each_pair's_order": {"agree": 3, "disagree": 0}}, "r²SCAN against r²SCAN+rVV10": {"on_each_member's_sign": {"agree": 3, "disagree": 0}, "on_each_pair's_order": {"agree": 3, "disagree": 0}, "mean_difference": 0.136, "mean_absolute_difference_as_percent_of_the_mean_size": 10.8, "mean_absolute_difference_in_changes_between_members_as_percent_of_their_mean_size": 4.7}, "PBEsol against r²SCAN+rVV10": {"on_each_member's_sign": {"agree": 3, "disagree": 0}, "on_each_pair's_order": {"agree": 3, "disagree": 0}, "mean_difference": 0.15, "mean_absolute_difference_as_percent_of_the_mean_size": 11.8, "mean_absolute_difference_in_changes_between_members_as_percent_of_their_mean_size": 17.9}, "LDA against r²SCAN+rVV10": {"on_each_member's_sign": {"agree": 3, "disagree": 0}, "on_each_pair's_order": {"agree": 3, "disagree": 0}, "mean_difference": -0.251, "mean_absolute_difference_as_percent_of_the_mean_size": 19.8, "mean_absolute_difference_in_changes_between_members_as_percent_of_their_mean_size": 13.2}, "one-shot HSE06 against r²SCAN+rVV10": {"on_each_member's_sign": {"agree": 3, "disagree": 0}, "on_each_pair's_order": {"agree": 3, "disagree": 0}, "mean_difference": 0.298, "mean_absolute_difference_as_percent_of_the_mean_size": 23.5, "mean_absolute_difference_in_changes_between_members_as_percent_of_their_mean_size": 27.4}, "HSE06 against r²SCAN+rVV10": {"on_each_member's_sign": {"agree": 3, "disagree": 0}, "on_each_pair's_order": {"agree": 3, "disagree": 0}, "mean_difference": 0.293, "mean_absolute_difference_as_percent_of_the_mean_size": 23.1, "mean_absolute_difference_in_changes_between_members_as_percent_of_their_mean_size": 28.3}}}, {"quantity": "the mean surface stress, in N/m", "methods_and_checks": ["Single points, in VASP unless another code is named, on r²SCAN+rVV10 structures that the learned potential PET-MAD searched, at 0 K with static nuclei. One-shot HSE06 is HSE06's energy and levels on r²SCAN+rVV10's orbitals, without self-consistency. It hasn't been checked against measurements. A search with twice the effort, from another seed, found a lower form, by over 0.02 J/m², in 3 of 34 films with an ending or moved ions that keep their phase. The largest gain was 0.09 J/m², or 8% of their mean surface energy. The records give the forms so found, but a film with no such start may have missed as much."], "members": [{"member": "HfO2", "note": "Some of its molecules are on no cation, and its levels depend on how those are turned, so they aren't compared.", "r²SCAN+rVV10": -1.2}, {"member": "ZrO2", "note": "Some of its molecules are on no cation, and its levels depend on how those are turned, so they aren't compared.", "r²SCAN+rVV10": -1.03}, {"member": "Hf0.5Zr0.5O2", "note": "Some of its molecules are on no cation, and its levels depend on how those are turned, so they aren't compared.", "r²SCAN+rVV10": -1.16}]}]}